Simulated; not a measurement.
{"formula": "LaMg9Ag2", "space_group": "I4_1/amd", "property": "optical response and colour of a metal", "method": {"name": "r²SCAN", "program": "dft", "known_error": "In our tests on 21 metals, its reflectance near 633 nm missed the measured one by 4 percentage points in the median, but by 19 to 28 in copper, TiN and AuAl₂, and in an earlier test by 38 in VN."}, "notes": ["The spectrum is that of independent particles, without local fields or spin–orbit coupling. The free electrons' damping isn't calculated, but taken as 0.1 eV. The transitions between bands are smeared by 0.1 eV, and their lifetimes, which would smooth peaks and dips, are left out.", "A reflectance is a flat surface's at normal incidence, and the colour is that of its mirror reflection in daylight. They and ε are means over polarisations. The film is free-standing and has that mean ε, and the sunlight is AM1.5G. The sphere is far smaller than the wavelength, and a value for a range is a mean over photon energy. The dip is the lowest clear local minimum from 390 to 750 nm, and its place is only rough.", "r²SCAN misplaces the f levels of La, so the transitions from or to them are unreliable.", "The lowest plasmon is taken as the first energy at which ε₁ rises through zero with an ε₂ under 2, or under 5 if that zero is sharp. The strongest peak of energy loss can lie far higher. Over 8 eV ε₁ often grazes zero, so the plasmon can be many eV wide, and another zero could have counted. Its energy hasn't been tested against measurement."], "values": {"unscreened_plasma_energy_of_free_electrons_eV": 3.27, "least_unscreened_plasma_energy_over_polarisations_eV": 2.79, "polarisation_of_plasmon_and_onset": "across c", "lowest_plasmon_eV": 10.12, "interband_onset_eV": null, "reflectance_percent": {"450 nm": 64, "550 nm": 67, "633 nm": 73, "650 nm": 74}, "permittivity_at_633_nm": {"ε1": -16, "ε2": 16}, "dip_in_reflectance": {"wavelength_nm": 460, "reflectance_percent": 63}, "interband_ε2": {"0.5 eV": 100, "0.75 eV": 75, "1 eV": 57, "1.25 eV": 43, "1.5 eV": 37, "2 eV": 15, "3 eV": 10, "5 eV": 1.8}, "plasmonic_quality_−ε1/ε2_at_633_nm": 1.0, "colour_CIELAB": {"L*": 86, "a*": 3, "b*": 2, "C*": 4}, "sunlight_absorbed_by_an_opaque_piece_percent": 28, "daylight_through_a_10_nm_film_percent": 26, "width_of_hyperbolic_range_eV": 0.0, "absorption_of_a_small_sphere_in_water_um2_per_um3": {"400 to 700 nm": 15, "700 to 1350 nm": 3.1}, "mean_interband_ε2_from_800_to_2500_nm": 59}, "structure": {"origin_choice": 2, "cell": {"a": 11.956, "c": 7.618}, "sites": [["La", "4a", 0, 0.75, 0.125], ["Mg", "4b", 0, 0.25, 0.375], ["Mg", "32i", 0.1222, 0.0498, 0.1855], ["Ag", "8d", 0, 0, 0.5]], "relaxed_in": "r²SCAN", "starting_structure": "a calculated one from the Alexandria database"}, "ground_state": {"method": "r²SCAN", "program": "dft", "energy_above_hull_meV_per_atom": 0, "magnetic_order": "none"}, "notes_on_the_results": {"notes": ["The free electrons' plasma energy is 3.27 eV (3.5 across c and 2.8 along c). The plasmon is given for light polarised across c, where the crystal conducts best. With the transitions between bands, the lowest plasmon lies at 10.12 eV, where that polarisation's ε₁ rises through zero and ε₂, with the free electrons' part, is 0.42.", "For light polarised across c, the ε₂ of the transitions between bands is already over 1 at 0.3 eV, the lowest energy that is looked at, so no onset is given. A clear window, in which it stays under 1 just above the plasmon, is looked for only where the plasmon lies under 5 eV.", "At 633 nm, depending on the polarisation, it reflects 75% across c and 70% along c, a contrast of 5 points.", "The absorption of a small sphere of it in water has no strong, clear peak between 0.5 and 5 eV, but rises to 271 μm² per μm³ by 5 eV. The sphere's plasmon needs ε₁ near −3.5 and a small ε₂.", "From 0.37 eV to 0.81 eV, ε₁ is negative for one polarisation and positive for another. But to count as hyperbolic it has to be larger in size than ε₂ in both, and no such range is 0.05 eV wide. Within that stretch it comes nearest at 0.68 eV, where ε is −34 + 78i across c and 13 + 93i along c."]}, "run_times": {"this_property": ["r²SCAN single point with independent-particle optics (24 atoms, 108 k-points, 54-point k-mesh for the optics, 318 bands, k·p interpolation between the k-points): 63 s on 16 vCPUs (AMD EPYC)."]}}